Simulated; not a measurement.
{"formula": "In6MoO12", "space_group": "R-3", "property": "dielectric response", "method": {"name": "r²SCAN perturbation theory, at 0 K", "program": "dft", "known_error": "In our tests against measurements, in r²SCAN, electronic permittivities over 5, in transition metals' compounds, were typically 16% too high (12 crystals), and static ones over 40 were from 6 to 130% too high, the largest worst (8, mostly measured at room temperature)."}, "notes": ["The indices and the reflectance, at normal incidence, hold well below the gap and above the vibrations, and the polarisability is by Clausius and Mossotti's relation. A single permittivity is a mean over directions, and the single index and the reflectance follow from the mean electronic permittivity. The principal indices are listed lowest first, and the birefringence is their spread.", "Tensors have x along a and y in the plane of a and b, and a Born tensor is that of the atom at its site's listed position, with a row for each direction of the field. An element's sites are numbered in the structure's order.", "The listed frequencies are harmonic, at Γ and transverse, with each degenerate set given once. Stability away from Γ wasn't calculated.", "The remaining notes are on the crystal's structure and ground state.", "The gap in r²SCAN is typically 20 to 30% too narrow, by our tests."], "structure": {"cell": {"a": 9.508, "c": 8.951}, "sites": [["In", "18f", 0.0336, 0.2497, 0.6445], ["Mo", "3a", 0, 0, 0], ["O", "18f", 0.0172, 0.1768, 0.8814], ["O", "18f", 0.0195, 0.2187, 0.3946]], "relaxed_in": "r²SCAN", "starting_structure": "a calculated one from the Alexandria database"}, "values": {"static_permittivity": 73.0, "electronic_permittivity": 5.19, "ionic_permittivity": 67.8, "refractive_index": 2.28, "principal_refractive_indices": [2.225, 2.305, 2.305], "birefringence": 0.081, "reflectance_below_the_gap": 0.152, "electronic_polarisability_Å3_per_formula_unit": 32.5, "static_permittivity_tensor": [[99.0, 0, 0], [0, 99.0, 0], [0, 0, 20.9]], "electronic_permittivity_tensor": [[5.31, 0, 0], [0, 5.31, 0], [0, 0, 4.95]], "born_charges_e": [{"site": "In", "mean": 3.61, "tensor": [[3.37, 0.37, 0.04], [0.26, 3.84, -0.58], [-0.16, 0.04, 3.61]]}, {"site": "Mo", "mean": 8.61, "tensor": [[9.14, -0.2, 0], [0.2, 9.14, 0], [0, 0, 7.57]]}, {"site": "O1", "mean": -2.79, "tensor": [[-2.15, 1.09, -0.53], [0.98, -3.46, 1.22], [-0.64, 1.4, -2.75]]}, {"site": "O2", "mean": -2.25, "tensor": [[-2.39, -0.23, -0.16], [-0.09, -2.25, -0.06], [0.06, -0.17, -2.12]]}], "infrared_active_frequencies_cm-1": [68, 97, 137, 178, 187, 207, 230, 256, 288, 310, 357, 372, 403, 490, 504, 568, 588, 622], "permittivity_that_each_adds": [51.7, 0.35, 6.08, 0.25, 0.1, 0.03, 0.24, 0.11, 4.29, 2.34, 0.41, 0.01, 0.01, 0.99, 0.21, 0.44, 0.06, 0.09], "other_optical_frequencies_cm-1": [96, 121, 129, 133, 181, 201, 227, 265, 338, 341, 409, 450, 453, 488, 551, 625, 670, 783], "highest_polar_longitudinal_frequency_cm-1": 695}, "ground_state": {"method": "r²SCAN", "program": "dft", "energy_above_hull_meV_per_atom": 32, "magnetic_order": "none"}, "notes_on_the_results": {"notes": ["Of the 67.8 that the ions add to the mean permittivity, 51.7 comes from the vibration at 68 cm⁻¹ (kinetic energy 62% In and 31% O) and 6.08 from that at 137 cm⁻¹ (47% In, 40% O and 13% Mo). The polar vibrations' mean frequency, weighted by what each adds and taken over inverse squares, is 76 cm⁻¹.", "The lowest optical vibration's kinetic energy is 62% In and 31% O, and the highest one's 100% O.", "The structure's symmetry forbids piezoelectricity."]}, "run_times": {"this_property": ["r²SCAN DFPT Γ-point phonons, permittivity and Born charges with their ground state (19 atoms, 81 k-points, further k-points of its own for the field's response): 62 s on 16 vCPUs (AMD EPYC).", "r²SCAN DFPT Γ-point phonons with their ground state (19 atoms, 275 k-points): 84 s on 16 vCPUs (AMD EPYC).", "Together these used 39 vCPU-minutes."]}}